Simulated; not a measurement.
{"formula": "Nb3Au", "space_group": "Pm-3n", "property": "electric field gradients and quadrupole couplings", "method": {"name": "r²SCAN", "program": "dft", "known_error": "In our tests on 74 crystals, none a known magnet or with a U, 83 quadrupole couplings lay typically 10% from the measured ones, but small ones can be far off, and in four salts with nearly degenerate d orbitals Fe's Mössbauer splittings were mostly 1.6 to 3 times too large."}, "notes": ["The gradients are for atoms at rest. Vzz is the tensor's principal value of largest size. A coupling is the size of eQVzz/h, for the isotope's tabulated quadrupole moment Q (Stone, IAEA, INDC(NDS)-0833, 2021).", "Spin–orbit coupling is left out, which can move the gradients at and beside Au. In our tests it moved some heavy elements' by next to nothing, and Bi's in Bi₂Se₃ by over half.", "The gradients are those of the magnetic state, whose order, uneven filling of the orbitals or slight distortion can give a site a gradient or an asymmetry that the structure's symmetry forbids. Where it makes a site's atoms differ, the largest is given. An NQR line leaves out the hyperfine field of that order, which would split it."], "caution": "The crystal's structure or ground state is in some doubt; see the notes after the results.", "structure": {"cell": {"a": 5.218}, "sites": [["Nb", "6c", 0.25, 0, 0.5], ["Au", "2a", 0, 0, 0]], "relaxed_in": "r²SCAN", "starting_structure": "a measured one from the Crystallography Open Database"}, "values": {"sites": {"Nb": {"Vzz_1e21_V_per_m2": 7.13, "asymmetry": 0.0, "Vzz_axis": "along ⟨100⟩ (towards a neighbouring Nb)", "isotope": "93Nb", "quadrupole_coupling_size_MHz": 55.2, "highest_NQR_line_MHz": 9.2}, "Au": {"Vzz_1e21_V_per_m2": 0.0}}}, "ground_state": {"method": "r²SCAN", "program": "dft", "energy_above_hull_meV_per_atom": 6, "magnetic_order": "ferromagnetic", "kind_of_order_is_decided_in_this_method": false}, "notes_on_the_results": {"notes": ["By Löwdin's projections, Nb's d orbitals hold 4.38 electrons, and dxy + dx²−y² − (dxz + dyz)/2 − dz² is −0.29, with z along the axis of Vzz. These counts move charge from anions to cations, so they compare only between sites with like neighbours, and to about 0.03 electron. A positive imbalance makes Vzz more positive, but uneven p orbitals, which aren't counted, often outweigh it.", "The remaining notes are on the crystal's structure and ground state.", "The magnetic order is undecided, since the lowest states are too close to rank with confidence. DFT often gives a metal weak moments that the real one lacks, so this one's may not be real."]}, "run_times": {"this_property": ["r²SCAN single point with electric field gradients (8 atoms, 2,916 k-points, spin-polarised): 31 s on 16 vCPUs (Intel Xeon).", "r²SCAN single point with electric field gradients (8 atoms, 1,372 k-points, spin-polarised): 27 s on 4 vCPUs (AMD EPYC).", "r²SCAN single point (8 atoms, 686 k-points, spin-polarised): 52 s on 4 vCPUs (Intel Xeon).", "Together these used 14 vCPU-minutes."]}}